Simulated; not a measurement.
{"formula": "CsTl2LaCl6", "space_group": "R3", "property": "spin–orbit splittings at the band edges", "method": {"name": "r²SCAN with spin–orbit coupling", "program": "dft", "known_error": "In our tests on 11 semiconductors with no atom heavier than tellurium, r²SCAN's split-off energies were typically 5% under the measured ones (in Carrier and Wei, arXiv:cond-mat/0403409), while its gaps are usually too narrow, and its spin splittings have had only one test against measurement (Sakano et al., arXiv:1205.3005)."}, "notes": ["The bands, and so the gap, were made self-consistent with spin–orbit coupling, with no atom moved.", "The ground state's gap with the coupling is from another run, whose band edges were sought in another way.", "Coordinates of k are in the reciprocal axes of the conventional cell.", "The remaining notes are on the crystal's structure and ground state.", "Without spin–orbit coupling, the gap in r²SCAN+rVV10 of a halide of Tl or Pb is typically about 10% too narrow.", "With spin–orbit coupling a gap in r²SCAN+rVV10 is usually too narrow, so it needn't be nearer the real one than the gap without."], "caution": "The crystal's structure or ground state is in some doubt; see the notes after the results.", "structure": {"cell": {"a": 8.113, "c": 18.8}, "sites": [["Cs", "3a", 0, 0, 0], ["Tl", "3a", 0, 0, 0.2286], ["Tl", "3a", 0, 0, 0.75], ["La", "3a", 0, 0, 0.5279], ["Cl", "9b", 0.0577, 0.713, 0.124], ["Cl", "9b", 0.0933, 0.3913, 0.2937]], "relaxed_in": "r²SCAN+rVV10", "starting_structure": "a calculated one from the Alexandria database"}, "values": {"r²SCAN_gap_without_the_coupling_eV": 4.36, "r²SCAN_gap_with_the_coupling_eV": 4.15, "valence_top_at": "Γ", "conduction_bottom_at": "near k = (0.46, −0.29, 1.25)", "valence_spin_splitting_meV": 0, "valence_spin_splitting_coefficient_α_eV_Å": 0.05, "conduction_spin_splitting_meV": 130, "conduction_spin_splitting_coefficient_α_eV_Å": 0.53}, "ground_state": {"method": "r²SCAN+rVV10", "program": "dft", "energy_above_hull_meV_per_atom": 85, "magnetic_order": "none"}, "notes_on_the_results": {"notes": ["Without the coupling, the conduction edge at the zone-boundary point k = (0, 0.5, 1) has three levels within 93 meV. With it, the second pair of levels there lies 145 meV higher than the first, and the third 168 meV higher. The closest fit to one threefold level has a split-off energy of 134 meV. That doesn't count as a value, since they may be unrelated f levels of La.", "Without the coupling, the valence edge isn't a threefold level that lies clear of the other bands, so it gets no split-off energy.", "Spins at the valence edge: the band's two branches lie within 1 meV of each other. Near Γ they part by 2αk, with a linear coefficient α of 0.05 eV Å across [0 0 1] and under 0.05 along it. The spins mix Rashba's pattern with a radial one. Their component along any one axis makes up at most 43% of their squared length, with each direction of k weighted by its splitting squared. Rashba's pattern makes up 66% of the spins' squared length, with the same weights.", "Spins at the conduction edge: the band's two branches lie 134 meV apart. The edge lies 0.190 Å⁻¹ from the zone-boundary point k = (0, 0.5, 1), where time reversal makes them meet, and 57 meV lower than the band there. Near that point they part by 2αk, with a linear coefficient α of 0.53 eV Å roughly along [3 3 −1], 0.28 roughly along [3 −3 1], and 0.11 at right angles to both. The spins mix Rashba's pattern with Dresselhaus's. Their component along any one axis makes up at most 78% of their squared length, with each direction of k weighted by its splitting squared. The points that are equivalent to it, or nearly, have other axes, and over them all the share is 44%. Rashba's pattern makes up 30% of the spins' squared length, with the same weights.", "The remaining notes are on the crystal's structure and ground state.", "The crystal's relaxation moved far from the starting structure."]}, "run_times": {"this_property": ["r²SCAN single point, 2 runs (10 atoms): 11 s (3×3×3 k-mesh) and 24 s (5×5×5 k-mesh) on 4 vCPUs (Intel Xeon).", "r²SCAN single point with band energies, 2 runs (10 atoms, 3×3×3 k-mesh): 24 s (bands at 25 k-points) and 34 s (bands at 47 k-points) on 4 vCPUs (Intel Xeon).", "r²SCAN+SOC single point with band energies (10 atoms, 3×3×3 k-mesh, with a search for the band edges over many further k-points): 59 s on 16 vCPUs (Intel Xeon).", "Together these used 22 vCPU-minutes."]}}